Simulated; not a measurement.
{"formula": "Sr2Ag12Ga5", "space_group": "R-3m", "property": "Bader charges", "method": {"name": "r²SCAN, with Bader's analysis of the density", "program": "our DFT code", "known_error": "In our tests on over 100 crystals, our DFT code's and VASP's mean charges of an element differed by 0.01 e in the median, and by about 0.3 e at most, in perchlorates, where our DFT code's match a calculation with all the electrons."}, "notes": ["Sites are numbered by element in the order of the structure's list, and are given only where an element's atoms differ by 0.05 e or more.", "A Bader charge is not an oxidation state: in a salt it's usually smaller, and in an alloy it also counts how the atoms share the space.", "Our own script averages the atoms' charges, and gives any maximum of the density on a bond between two like atoms of a non-metal or metalloid to those atoms.", "Electrons between the atoms, as in an electride, count as an atom's unless the density has a maximum there."], "structure": {"cell": {"a": 9.582, "c": 13.886}, "sites": [["Sr", "6c", 0, 0, 0.3419], ["Ag", "18f", 0.2995, 0, 0], ["Ag", "18h", 0.1625, 0.8375, 0.1815], ["Ga", "6c", 0, 0, 0.0919], ["Ga", "9d", 0.5, 0, 0.5]], "relaxed_in": "r²SCAN", "starting_structure": "a calculated one from the Alexandria database"}, "values": {"mean_charges_e": {"Sr": 1.43, "Ag": -0.27, "Ga": 0.07}, "charges_of_unlike_sites_e": {"Ga1": -0.01, "Ga2": 0.12}, "mean_basin_volumes_Å3": {"Sr": 19.4, "Ag": 20.3, "Ga": 17.1}}, "ground_state": {"method": "r²SCAN", "program": "our DFT code", "energy_above_hull_meV_per_atom": 52, "magnetic_order": "none"}, "run_times": {"this_property": ["Our DFT code, r²SCAN single point with Bader charges (19 atoms, 256 k-points): 23 s on 16 vCPUs (Intel Xeon)."]}}